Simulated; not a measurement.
{"formula": "HfFeSn", "space_group": "P-62m", "property": "Bader charges", "method": {"name": "r²SCAN, with Bader's analysis of the density", "program": "our DFT code", "known_error": "In our tests on over 100 crystals, our DFT code's and VASP's mean charges of an element differed by 0.01 e in the median, and by about 0.3 e at most, in perchlorates, where our DFT code's match a calculation with all the electrons."}, "notes": ["Sites are numbered by element in the order of the structure's list, and are given only where an element's atoms differ by 0.05 e or more.", "A Bader charge is not an oxidation state: in a salt it's usually smaller, and in an alloy it also counts how the atoms share the space.", "Our own script averages the atoms' charges, and gives any maximum of the density on a bond between two like atoms of a non-metal or metalloid to those atoms.", "Electrons between the atoms, as in an electride, count as an atom's unless the density has a maximum there.", "The values leave out spin–orbit coupling.", "The remaining notes are on the crystal's structure and ground state.", "r²SCAN puts the magnetic metals Cr, Fe and Co too low in energy beside many of their compounds, so one that has been made can seem unstable, most of all where that element is among its competing phases.", "r²SCAN can give a metal moments that are too large, or that the real one lacks, and can choose the wrong order."], "caution": "The crystal's structure or ground state is in some doubt; see the notes after the results.", "values": {"mean_charges_e": {"Hf": 1.38, "Fe": -0.85, "Sn": -0.53}, "charges_of_unlike_sites_e": {"Fe1": -0.67, "Fe2": -0.94}, "mean_basin_volumes_Å3": {"Hf": 15.1, "Fe": 16.6, "Sn": 21.4}}, "structure": {"cell": {"a": 7.305, "c": 3.448}, "sites": [["Hf", "3f", 0.3882, 0, 0], ["Fe", "1a", 0, 0, 0], ["Fe", "2d", "1/3", "2/3", 0.5], ["Sn", "3g", 0.727, 0, 0.5]], "relaxed_in": "r²SCAN", "starting_structure": "a guess, made by putting other elements into another crystal's structure, and relaxing or resizing it with learned potentials"}, "ground_state": {"method": "r²SCAN", "program": "our DFT code", "energy_above_hull_meV_per_atom": 80, "magnetic_order": "antiferromagnetic"}, "notes_on_the_results": {"notes": ["The remaining notes are on the crystal's structure and ground state.", "Another structure of this formula, one built by analogy with a form of HfFeSi, in space group Pnma, lies 23 meV per atom below the crystal.", "In its magnetic order, a distortion strains the crystal by up to 0.7% and shifts atoms by up to 0.05 Å, which is averaged out in the structure that is given."]}, "run_times": {"this_property": ["Our DFT code, r²SCAN single point with Bader charges (18 atoms, 336 k-points, spin-polarised): 2.8 min on 16 vCPUs (AMD EPYC)."]}}